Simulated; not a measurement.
{"formula": "C20H19N", "space_group": "P-1", "property": "refractive index and optical absorption", "method": {"name": "r²SCAN+rVV10 by independent particles, moved to HSE06's gap, without excitons, local fields, phonons or spin–orbit coupling", "program": "dft", "known_error": "In our tests on three crystals of molecules or rare-gas atoms the refractive index was 6 to 9% too high, partly because their relaxed cells are denser than the measured ones."}, "notes": ["Local fields, which are strong in a molecule or a molecular ion, would lower the index most along its bonds, and can halve the birefringence.", "The onsets rest on HSE06's gap, which is too narrow in such crystals, and leave out excitons, which lower a real edge and so take back much of that error, or reverse it. In our two tests, that gap lay 0.3 and 0.4 eV above the measured edge of absorption.", "Coordinates of k are in the reciprocal axes of the conventional cell.", "The remaining notes are on the crystal's structure and ground state.", "In a crystal of molecules, the gap in r²SCAN+rVV10 was typically 35 to 45% narrower than by G₀W₀ in our tests."], "structure": {"cell": {"a": 9.211, "b": 9.347, "c": 10.009, "alpha": 68.49, "beta": 82.68, "gamma": 61.7}, "sites": [["C", "2i", 0.0494, -0.003, 0.1798], ["C", "2i", 0.0765, 0.9738, 0.7246], ["C", "2i", 0.0888, 0.2495, 0.6732], ["C", "2i", 0.0984, 0.2126, 0.2075], ["C", "2i", 0.1042, 0.8513, 0.6617], ["C", "2i", 0.1401, 0.0886, 0.1428], ["C", "2i", 0.1708, 0.0721, 0.6938], ["C", "2i", 0.1755, 0.3407, 0.6611], ["C", "2i", 0.1819, 0.3223, 0.1779], ["C", "2i", 0.2074, 0.4106, 0.0376], ["C", "2i", 0.228, 0.8153, 0.5501], ["C", "2i", 0.2314, 0.3434, 0.2929], ["C", "2i", 0.2754, 0.05, 0.0407], ["C", "2i", 0.2793, 0.5187, 0.0132], ["C", "2i", 0.3063, 0.4487, 0.2681], ["C", "2i", 0.33, 0.5373, 0.1282], ["C", "2i", 0.3432, 0.9911, 0.6948], ["C", "2i", 0.3482, 0.257, 0.6686], ["C", "2i", 0.4298, 0.0828, 0.6814], ["C", "2i", 0.4423, 0.3511, 0.6683], ["H", "2i", 0.0449, 0.6837, 0.331], ["H", "2i", 0.0768, 0.9004, 0.1317], ["H", "2i", 0.109, 0.4772, 0.6492], ["H", "2i", 0.1657, 0.3997, 0.9469], ["H", "2i", 0.1945, 0.7596, 0.4883], ["H", "2i", 0.2105, 0.2764, 0.4017], ["H", "2i", 0.2326, 0.9332, 0.4781], ["H", "2i", 0.2304, 0.1345, 0.9299], ["H", "2i", 0.2942, 0.5904, 0.904], ["H", "2i", 0.3247, 0.9169, 0.0443], ["H", "2i", 0.3526, 0.7228, 0.5989], ["H", "2i", 0.3449, 0.4626, 0.3587], ["H", "2i", 0.3766, 0.0676, 0.0654], ["H", "2i", 0.3872, 0.6207, 0.1083], ["H", "2i", 0.4118, 0.8537, 0.7119], ["H", "2i", 0.4034, 0.4059, 0.754], ["H", "2i", 0.4184, 0.4601, 0.5678], ["H", "2i", 0.4249, 0.7349, 0.3162], ["H", "2i", 0.4363, 0.984, 0.3149], ["N", "2i", 0.0178, 0.7629, 0.6957]], "relaxed_in": "r²SCAN+rVV10", "starting_structure": "a measured one from the Crystallography Open Database"}, "values": {"refractive_index_at_long_wavelengths": 1.83, "electronic_permittivity": 3.36, "refractive_index_at_589_nm": 1.9, "refractive_index_at_589_nm_by_polarisation": {"at 55° from c": 1.68, "at 36° from c": 1.84, "at 31° from b": 2.15}, "birefringence_at_long_wavelengths": 0.385, "birefringence_at_589_nm": 0.468, "abbe_number": 16, "onset_of_direct_absorption_at_1_per_μm_eV": 4.01, "onset_above_band_gap_eV": 0.02, "onset_of_direct_absorption_at_10_per_μm_eV": 4.02, "direct_absorption_at_589_nm_per_μm": 0, "efficiency_of_an_ideal_solar_cell_0.5_μm_thick_by_direct_absorption_percent": 0.0}, "ground_state": {"method": "r²SCAN+rVV10", "program": "dft", "energy_above_hull_meV_per_atom": 132, "magnetic_order": "none"}, "notes_on_the_results": {"notes": ["Every transition is moved up by 0.68 eV, which makes the least direct gap 4.01 eV, as in HSE06. That is also its band gap, to within 0.02 eV.", "The transition across r²SCAN+rVV10's least direct gap, at a point near k = (−0.03, 0.26, 0.23), is allowed: its Kane energy 2|p|²/m is 1.79 eV, as a mean over polarisations. That is summed over the 2 transitions within about 0.03 eV of the lowest.", "Some polarisation reaches 1 per μm at 4.01 eV, and at 4.65 eV all of them do, a spread of 0.64 eV. The first polarisation lies at 32° from b and the last at 42° from a, 71° apart. In between, the strongest absorption falls back to 1.0 per μm, at 4.56 eV.", "Up to 11 eV, the mean ε₂, smoothed by 0.1 eV, has peaks of 5.0 at 4.2 eV, 6.2 at 6.0 eV and 0.92 at 7.9 eV.", "The remaining notes are on the crystal's structure and ground state.", "Its volume ends 6% smaller than in the measured structure from which it began. The calculation leaves out thermal and zero-point expansion."]}, "run_times": {"this_property": ["HSE06 single point with band energies (80 atoms, 8 k-points, bands at 6 k-points): 51 s on 32 vCPUs (Intel Xeon).", "r²SCAN+rVV10 single point with independent-particle optics (80 atoms, 3×3×3 k-mesh, 284 bands, k·p interpolation between the k-points): 72 s on 16 vCPUs (Intel Xeon).", "r²SCAN+rVV10 single point with independent-particle optics (80 atoms, 3×3×3 k-mesh, 1 k-point for the optics, 108 empty bands): 39 s on 16 vCPUs (AMD EPYC).", "Together these used 57 vCPU-minutes."]}}